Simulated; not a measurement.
{"material": "amorphous SiO₂/largely crystalline HfO₂ with an oxide layer of 75% Al and 25% Sc", "family": "dipole layers between amorphous silica and largely crystalline hafnia", "design": {"dopant": "Sc", "codopant": "Al", "share": 75}, "added_cations_1e14_per_cm2": {"Al": 5.44, "Sc": 1.81}, "method": "Learned potentials made this structure. NEP89 quenched the two films, and PET-MAD relaxed them, and then, with every mass set to 25 u, melted the middle of the stack at 5000 K, held it at 3200 K for 4.5 ps, cooled it to 1400 K in 9 ps and then to 100 K, and relaxed it. r²SCAN at 500 eV (PAW, Γ point, dipole correction) then relaxed it for up to 12 steps, towards 0.12 eV/Å. Atoms tagged 0 stayed where the potentials put them, and those tagged 2 moved as one body. The undoped stacks' and crystalline oxides' values were calculated beforehand in the DFT code, with the same PAW files. A threshold shift is the vacuum step of a blank, which is the same stack with a layer of HfO₂, less this stack's.", "check_against_measurements": "This method missed its check: for six elements, differences between mean shifts were 0.32 V off, where 0.25 was allowed and predicting no change gives 0.44. That supports a large change's direction, and not its size. The other quantities are unchecked. Measured with Al alone, in other stacks: +40 mV for each 10¹⁴/cm² (Suarez-Segovia et al., IEEE Electron Device Letters), and +0.12 V for 0.56 nm of its oxide (Zheng et al., IEEE Transactions on Electron Devices, 2022). Measured with Sc alone, in other stacks: −0.05 V for a whole film of its oxide, with fixed charge taken out (Adachi et al., ECS Transactions 11(4), 157, 2007).", "limits": "There is no silicon channel, gate metal or fixed charge, and the layer was put at the interface by hand. The potentials have no explicit long-range electrostatics. PET-MAD's energies favour large dipoles more than r²SCAN's do, so it probably exaggerates differences between layers. The slab's free faces can set its gap. The melt's height is fixed by an assumed volume for each oxide, which the added thickness mostly repeats.", "note": "This is one small glass. Its step scatters from glass to glass by 0.6 to 1.2 V, depending on the layer, so only the mean of many is a prediction. A state's shares are as the DFT code divides it among the atoms, and another division would give other shares.", "zero_of_the_shifts": "The blank only adds HfO₂ to HfO₂, which should shift nothing, yet its vacuum step lies 0.26 ± 0.05 V from that of the stack with no layer, for an unknown cause. So the zero of these shifts is unsure by about that much, and those from the blank were mostly more negative than the measured ones.", "threshold_shift_of_all_cells_V": {"mean": 0.098, "standard_error": 0.076, "cells": 128, "mean_from_the_stack_with_no_layer": 0.363}, "r2SCAN": {"vacuum_step_hafnia_less_silica_eV": -2.636, "slab_gap_eV": 3.362, "highest_filled_state_shares": {"Si": 0.03, "O": 0.95, "Hf": 0.0, "Sc": 0.0, "Al": 0.01}, "lowest_empty_state_shares": {"Si": 0.0, "O": 0.39, "Hf": 0.6, "Sc": 0.0, "Al": 0.0}, "threshold_shift_V": 1.24, "largest_force_left_eV_per_angstrom": 0.102, "dopants": {"Al": {"effective_coordination_number": 4.15, "oxygen_bond_angstrom": 1.783, "share_of_its_oxygens_on_Si": 0.52, "share_of_its_oxygens_on_Hf": 0.52}, "Sc": {"effective_coordination_number": 4.25, "oxygen_bond_angstrom": 2.053, "share_of_its_oxygens_on_Si": 0.2, "share_of_its_oxygens_on_Hf": 0.8}}, "Si_O_Si_bridges": 41, "oxygens_on_one_Si": 14, "O_O_bonds": 0}, "structure_from_the_learned_potentials": {"cell_angstrom": [10.5, 10.5, 28.0], "elements": "Si O O Si O O O O O O O O O O Si O O O O Si O Si O Si O O O Si O O Si O Si Si O O O O O Si O O Si Si Si Si Si O O O O O O Si Si O O O Si Si Si Si O O O O O O Si Si O O O O Hf O O Hf Hf O O Hf O O O O O Hf Hf O O Hf Hf O O Hf O O O O O Hf O O O Hf Hf Hf O O Hf O O O Hf O O O O O O O O Hf O Hf Hf Hf Hf O O O O O O O O Hf Hf Hf Hf O O O O O O O Sc Sc Al Al O O Al Al O Al Al O O O O O", "tags": "10011111001101001000000010101101100110010001010000011001001111001111100122122122222111111222112121112121222112121222112211221121211122121222111111111111111111111111", "positions_angstrom": [[5.711, 4.708, 9.621], [6.033, 1.217, 6.158], [3.886, 8.082, 8.474], [1.867, 4.936, 12.818], [7.608, 10.023, 14.955], [0.952, 4.033, 13.778], [10.054, 10.067, 10.0], [3.033, 5.506, 13.827], [4.447, 2.524, 7.885], [1.002, 2.716, 5.122], [2.186, 1.164, 13.112], [7.97, 3.122, 11.52], [8.086, 0.843, 7.844], [1.549, 7.609, 9.621], [3.244, 1.565, 8.415], [6.092, 9.52, 7.691], [1.319, 6.029, 11.782], [9.304, 9.105, 7.893], [6.905, 5.936, 5.887], [1.547, 9.244, 5.725], [5.449, 5.414, 8.137], [9.769, 4.477, 8.354], [0.288, 3.91, 7.254], [2.596, 6.413, 5.848], [7.617, 1.6, 13.643], [10.462, 9.365, 5.446], [8.046, 0.954, 10.121], [6.982, 0.121, 6.861], [6.415, 5.583, 10.763], [2.304, 3.611, 11.845], [2.14, 1.703, 5.736], [6.561, 3.305, 9.383], [2.769, 5.952, 15.372], [4.805, 9.402, 8.662], [7.857, 9.764, 5.792], [9.126, 3.204, 9.106], [9.904, 7.608, 11.003], [8.753, 5.523, 7.664], [1.642, 5.239, 5.25], [3.631, 3.046, 10.974], [5.622, 3.816, 5.986], [9.032, 7.354, 5.83], [8.516, 5.862, 6.1], [8.682, 2.692, 12.892], [4.952, 2.414, 6.334], [10.035, 9.197, 11.401], [9.152, 8.893, 6.258], [4.192, 6.049, 5.829], [2.104, 0.169, 5.184], [2.278, 7.878, 5.143], [9.487, 4.816, 5.239], [2.946, 1.972, 9.944], [8.834, 9.585, 12.363], [5.515, 5.344, 6.501], [2.284, 7.912, 8.226], [5.28, 9.438, 10.199], [2.138, 6.531, 7.403], [2.01, 1.713, 7.372], [8.873, 10.441, 8.974], [2.178, 10.073, 12.936], [0.555, 6.613, 10.443], [7.889, 2.594, 9.988], [3.814, 0.082, 8.252], [1.738, 9.137, 7.329], [0.032, 5.378, 9.522], [10.06, 1.944, 12.632], [4.204, 4.3, 10.141], [4.665, 2.485, 12.037], [4.961, 9.077, 11.787], [0.465, 4.179, 5.664], [3.65, 2.209, 5.387], [5.974, 9.968, 12.661], [7.343, 10.057, 22.812], [2.096, 3.046, 22.829], [7.706, 8.259, 18.723], [2.096, 10.05, 22.817], [4.539, 6.543, 22.878], [2.289, 8.151, 18.825], [5.968, 3.046, 21.338], [9.783, 3.05, 22.875], [7.343, 3.053, 22.805], [0.723, 10.051, 21.346], [9.785, 6.553, 22.869], [3.266, 5.09, 16.64], [8.916, 6.472, 15.434], [8.649, 6.46, 18.622], [6.3, 0.924, 17.061], [4.969, 2.758, 17.104], [7.386, 4.75, 18.682], [2.095, 6.553, 22.828], [4.539, 3.041, 22.873], [0.725, 3.052, 21.354], [2.306, 1.465, 18.753], [4.038, 8.688, 18.024], [10.108, 4.8, 21.06], [7.556, 7.953, 15.318], [2.132, 8.298, 20.866], [1.282, 8.754, 17.098], [6.244, 10.081, 19.258], [3.39, 3.183, 18.479], [7.38, 8.3, 20.861], [2.208, 4.839, 18.58], [10.106, 8.302, 21.054], [0.941, 3.08, 19.226], [2.135, 4.803, 20.873], [8.638, 8.301, 22.443], [3.387, 1.293, 22.451], [10.064, 3.034, 17.581], [3.607, 7.375, 15.728], [7.381, 4.808, 20.857], [7.548, 1.276, 18.787], [4.538, 10.043, 22.876], [8.739, 2.975, 19.041], [9.784, 10.051, 22.869], [8.634, 1.301, 22.44], [7.378, 1.301, 20.854], [6.368, 8.586, 17.158], [6.217, 6.692, 19.135], [10.107, 1.304, 21.056], [4.852, 1.294, 21.054], [5.698, 4.694, 17.58], [6.755, 2.944, 15.623], [4.857, 4.797, 21.063], [3.387, 8.293, 22.451], [8.855, 10.102, 19.014], [4.948, 6.74, 17.396], [8.635, 4.8, 22.443], [10.253, 10.11, 17.579], [5.969, 10.047, 21.343], [8.765, 3.935, 13.891], [8.87, 1.293, 16.877], [0.943, 6.608, 19.096], [2.131, 1.306, 20.866], [4.855, 8.294, 21.06], [6.033, 4.773, 13.572], [7.345, 6.552, 22.822], [1.169, 10.061, 19.201], [0.726, 6.551, 21.351], [5.974, 6.547, 21.348], [3.39, 4.794, 22.456], [7.528, 4.917, 15.043], [3.448, 6.419, 18.841], [6.328, 6.447, 15.925], [6.226, 2.834, 19.149], [0.68, 4.659, 17.243], [7.286, 7.06, 13.582], [3.475, 9.592, 12.137], [9.071, 8.511, 17.02], [10.019, 6.358, 17.033], [5.381, 2.899, 13.805], [5.221, 10.009, 17.78], [6.188, 6.24, 12.402], [4.19, 2.65, 15.358], [0.872, 1.371, 17.301], [7.49, 1.238, 15.634], [2.042, 8.284, 15.581], [5.046, 7.512, 12.094], [1.155, 2.485, 12.958], [7.543, 10.333, 13.159], [0.941, 9.503, 12.076], [8.57, 4.426, 16.965], [2.022, 9.471, 14.427], [1.279, 6.65, 15.508], [3.954, 0.818, 17.854]]}, "structure_after_r2SCAN": {"cell_angstrom": [10.5, 10.5, 28.0], "elements": "Si O O Si O O O O O O O O O O Si O O O O Si O Si O Si O O O Si O O Si O Si Si O O O O O Si O O Si Si Si Si Si O O O O O O Si Si O O O Si Si Si Si O O O O O O Si Si O O O O Hf O O Hf Hf O O Hf O O O O O Hf Hf O O Hf Hf O O Hf O O O O O Hf O O O Hf Hf Hf O O Hf O O O Hf O O O O O O O O Hf O Hf Hf Hf Hf O O O O O O O O Hf Hf Hf Hf O O O O O O O Sc Sc Al Al O O Al Al O Al Al O O O O O", "tags": "10011111001101001000000010101101100110010001010000011001001111001111100122122122222111111222112121112121222112121222112211221121211122121222111111111111111111111111", "positions_angstrom": [[5.717, 4.676, 9.569], [6.033, 1.217, 6.158], [3.886, 8.082, 8.474], [1.887, 4.916, 12.715], [7.686, 10.049, 14.766], [1.025, 3.979, 13.696], [10.08, 10.073, 9.983], [3.157, 5.437, 13.608], [4.447, 2.524, 7.885], [1.002, 2.716, 5.122], [2.182, 1.162, 12.879], [7.931, 3.165, 11.41], [8.086, 0.843, 7.844], [1.538, 7.613, 9.619], [3.244, 1.565, 8.415], [6.092, 9.52, 7.691], [1.278, 6.042, 11.765], [9.304, 9.105, 7.893], [6.905, 5.936, 5.887], [1.547, 9.244, 5.725], [5.449, 5.414, 8.137], [9.769, 4.477, 8.354], [0.288, 3.91, 7.254], [2.596, 6.413, 5.848], [7.635, 1.609, 13.453], [10.462, 9.365, 5.446], [8.051, 0.94, 10.114], [6.982, 0.121, 6.861], [6.448, 5.567, 10.674], [2.28, 3.627, 11.703], [2.14, 1.703, 5.736], [6.536, 3.263, 9.302], [2.932, 5.943, 15.13], [4.805, 9.402, 8.662], [7.857, 9.764, 5.792], [9.123, 3.179, 9.058], [9.856, 7.585, 10.93], [8.753, 5.523, 7.664], [1.642, 5.239, 5.25], [3.629, 3.044, 10.9], [5.622, 3.816, 5.986], [9.032, 7.354, 5.83], [8.516, 5.862, 6.1], [8.714, 2.687, 12.71], [4.952, 2.414, 6.334], [10.017, 9.159, 11.342], [9.152, 8.893, 6.258], [4.192, 6.049, 5.829], [2.104, 0.169, 5.184], [2.278, 7.878, 5.143], [9.487, 4.816, 5.239], [2.909, 1.955, 9.929], [8.763, 9.533, 12.244], [5.515, 5.344, 6.501], [2.284, 7.912, 8.226], [5.351, 9.416, 10.173], [2.138, 6.531, 7.403], [2.01, 1.713, 7.372], [8.89, 10.43, 8.953], [2.188, 10.07, 12.798], [0.535, 6.608, 10.409], [7.87, 2.573, 9.899], [3.814, 0.082, 8.252], [1.738, 9.137, 7.329], [0.036, 5.348, 9.527], [10.08, 1.94, 12.407], [4.207, 4.305, 10.099], [4.673, 2.46, 11.936], [4.941, 9.049, 11.722], [0.465, 4.179, 5.664], [3.65, 2.209, 5.387], [5.885, 9.965, 12.663], [7.515, 10.073, 22.535], [2.267, 3.062, 22.552], [7.85, 8.292, 18.44], [2.267, 10.066, 22.54], [4.71, 6.559, 22.601], [2.429, 8.156, 18.564], [6.139, 3.062, 21.061], [9.954, 3.066, 22.598], [7.514, 3.069, 22.528], [0.894, 10.067, 21.068], [9.956, 6.569, 22.592], [3.409, 5.091, 16.404], [9.081, 6.49, 15.161], [8.798, 6.494, 18.333], [6.423, 0.935, 16.825], [5.103, 2.772, 16.886], [7.541, 4.784, 18.402], [2.266, 6.569, 22.551], [4.71, 3.057, 22.596], [0.896, 3.068, 21.077], [2.432, 1.474, 18.471], [4.172, 8.706, 17.763], [10.279, 4.816, 20.783], [7.71, 7.976, 15.06], [2.303, 8.314, 20.589], [1.39, 8.701, 16.858], [6.394, 10.094, 18.992], [3.522, 3.191, 18.244], [7.551, 8.316, 20.584], [2.355, 4.848, 18.312], [10.278, 8.318, 20.777], [1.078, 3.09, 18.951], [2.306, 4.819, 20.596], [8.809, 8.317, 22.166], [3.559, 1.309, 22.174], [10.204, 3.059, 17.299], [3.775, 7.367, 15.459], [7.553, 4.824, 20.58], [7.702, 1.299, 18.515], [4.71, 10.059, 22.599], [8.895, 2.994, 18.767], [9.956, 10.067, 22.592], [8.806, 1.317, 22.163], [7.55, 1.317, 20.577], [6.5, 8.628, 16.903], [6.375, 6.726, 18.881], [10.278, 1.32, 20.779], [5.023, 1.31, 20.777], [5.823, 4.722, 17.368], [6.851, 2.967, 15.444], [5.028, 4.813, 20.786], [3.558, 8.309, 22.174], [9.017, 10.124, 18.742], [5.101, 6.768, 17.157], [8.806, 4.816, 22.166], [10.397, 10.124, 17.296], [6.14, 10.063, 21.066], [8.87, 3.899, 13.728], [8.992, 1.317, 16.614], [1.093, 6.615, 18.855], [2.303, 1.322, 20.589], [5.026, 8.31, 20.783], [6.085, 4.778, 13.444], [7.516, 6.568, 22.545], [1.317, 10.078, 18.924], [0.897, 6.567, 21.074], [6.145, 6.563, 21.071], [3.562, 4.81, 22.179], [7.647, 4.95, 14.82], [3.587, 6.432, 18.58], [6.527, 6.473, 15.761], [6.383, 2.845, 18.884], [0.814, 4.687, 16.989], [7.378, 7.009, 13.383], [3.417, 9.542, 11.924], [9.201, 8.541, 16.738], [10.178, 6.393, 16.75], [5.466, 2.89, 13.646], [5.358, 10.025, 17.517], [6.204, 6.228, 12.278], [4.272, 2.63, 15.174], [1.003, 1.384, 17.019], [7.585, 1.259, 15.413], [2.208, 8.277, 15.357], [5.036, 7.492, 12.06], [1.165, 2.487, 12.762], [7.496, 10.348, 12.985], [0.876, 9.402, 12.139], [8.704, 4.453, 16.705], [2.2, 9.579, 14.338], [1.449, 6.652, 15.236], [4.091, 0.823, 17.625]]}, "run_times": ["melt and quench of 2 cells with the learned potential PET-MAD, 64 runs (164 atoms): 2,439 to 7,395 s each on 4 vCPUs (AMD EPYC, Intel Xeon).", "r²SCAN relaxation, 128 runs (164 atoms): 96 to 941 s each on 16 vCPUs (AMD EPYC, Intel Xeon).", "HSE06 single point, 4 runs (164 atoms): 360 to 808 s each on 16 vCPUs (AMD EPYC, Intel Xeon)."]}